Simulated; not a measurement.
{"formula": "PbBi2NiO6", "space_group": "R3", "property": "magnetic ground state among collinear orders", "method": {"name": "r²SCAN+U (U = 2.4 eV on Ni)", "program": "dft", "known_error": "On oxides and halides with a U in our tests, it told rightly whether a magnet has a net moment or is an antiferromagnet in 158 of 184, missed measured ordered moments by 0.3 μB on average, and gave an order to 10 of 11 that really have none. Its competing phases and elements may have used any of our builds. Put on one zero, their energies agreed within 0.13 meV per atom in nine of ten, but about one magnetic run in fifty ended in another state."}, "notes": ["The moments are spins alone, and a site's is that within a sphere whose radius is about 0.4 of its atom's shortest bond.", "A label such as O1 counts that element's sites, in the structure's order.", "The values with spin–orbit coupling rest on a further run, with no atom moved and the spins started along c. All the others leave it out.", "In our tests on oxides of divalent Mn or Ni, the gap in r²SCAN with a U was mostly too narrow, by up to 1.8 eV."], "caution": "Some of these results are doubtful; see the notes after them.", "structure": {"cell": {"a": 5.798, "c": 14.349}, "sites": [["Pb", "3a", 0, 0, 0], ["Bi", "3a", 0, 0, 0.2188], ["Bi", "3a", 0, 0, 0.7218], ["Ni", "3a", 0, 0, 0.5041], ["O", "9b", 0.0263, 0.6031, 0.7751], ["O", "9b", 0.0388, 0.4319, 0.2713]], "relaxed_in": "r²SCAN+U (U = 2.4 eV on Ni)", "starting_structure": "a calculated one from the Alexandria database"}, "values": {"magnetic_order": "antiferromagnetic", "kind_of_order_is_decided_in_this_method": true, "net_moment_μB_per_formula_unit": 0.0, "site_moments_μB": {"Ni": [1.7, -1.7], "O1": 0.0}, "with_spin_orbit": {"sizes_of_spin_moments_μB": {"Ni": 1.69}}, "without_it_on_the_same_k_points": {"sizes_of_spin_moments_μB": {"Ni": 1.7}}, "list_of_orders": [{"order": "the ground state's order (spins opposed in 2/3 of the Ni–Ni pairs at 5.80 Å and 2/3 at 5.84 Å)", "energy_meV_per_magnetic_atom": -7.9}, {"order": "spins opposed in none of the Ni–Ni pairs at 5.80 Å and all at 5.84 Å", "energy_meV_per_magnetic_atom": -5.7}, {"order": "spins opposed in 2/3 of the Ni–Ni pairs at 5.80 Å and 1/3 at 5.84 Å", "energy_meV_per_magnetic_atom": -5.1}, {"order": "parallel spins", "energy_meV_per_magnetic_atom": 0}]}, "ground_state": {"method": "r²SCAN+U", "program": "dft", "energy_above_hull_meV_per_atom": 51}, "notes_on_the_results": {"notes": ["By their coarse meshes of k-points, the list's energies can be several meV off.", "Spins are opposed in 2/3 of the Ni–Ni pairs at 5.80 Å and in 2/3 at 5.84 Å. The spins form alternating (012) layers, 4.1 Å apart.", "This is the lowest state found from five collinear starts. The list's distances and energies, per Ni, are from rougher runs with fewer k-points, on the structure relaxed from parallel spins. With the full k-points, and relaxed only where that promised a gain, this state lies 8.0 meV per Ni below parallel spins. Relaxing this order promised next to no gain, so its structure is the one to which the parallel start relaxed. The list leaves out the state without moments, which lies at +2186."]}}